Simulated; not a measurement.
{"formula": "Li3Cd2AuO6", "space_group": "C2/m", "property": "refractive index and optical absorption", "method": {"name": "r²SCAN by independent particles, moved to HSE06's gap, without excitons, local fields, phonons or spin–orbit coupling", "program": "dft", "known_error": "In our tests on 54 crystals with direct gaps over 1.2 eV, it missed the refractive index measured below the gap by 3% on average, while Abbe numbers were about a quarter too high, and absorption near the edge was often only half the measured."}, "notes": ["If p, d or f levels of Au form a band edge, spin–orbit coupling mixes them, which can brighten a weak or forbidden transition, though not one that parity forbids.", "If this gap lies between the filled and the empty d levels of Au, excitations within that shell can absorb light far below it.", "The onsets share the error of HSE06's gap. In our one test on a compound with trivalent Cu, Ag or Au, the mixed-valent AgO, HSE06's gap was a few tenths of an eV narrower than the measured one, though it often overstates other metals' gaps between d levels.", "Coordinates of k are in the reciprocal axes of the conventional cell.", "The remaining notes are on the crystal's structure and ground state.", "The gap of an oxide of Zn, Cd, In or tetravalent Sn in r²SCAN is often half the real one."], "values": {"refractive_index_at_long_wavelengths": 2.23, "electronic_permittivity": 4.97, "refractive_index_at_589_nm": 2.34, "refractive_index_at_589_nm_by_polarisation": {"at 52° from c": 2.31, "at 33° from a": 2.34, "along b": 2.38}, "birefringence_at_long_wavelengths": 0.059, "birefringence_at_589_nm": 0.068, "abbe_number": 14, "onset_of_direct_absorption_at_1_per_μm_eV": 3.51, "onset_above_band_gap_eV": 0.52, "onset_of_direct_absorption_at_10_per_μm_eV": 3.76, "direct_absorption_at_589_nm_per_μm": 0, "efficiency_of_an_ideal_solar_cell_0.5_μm_thick_by_direct_absorption_percent": 1.2}, "structure": {"cell": {"a": 5.498, "b": 9.874, "c": 5.198, "beta": 109.3}, "sites": [["Li", "2a", 0, 0, 0], ["Li", "4g", 0, 0.3694, 0], ["Cd", "4h", 0, 0.1711, 0.5], ["Au", "2d", 0, 0.5, 0.5], ["O", "4i", 0.2734, 0, 0.7344], ["O", "8j", 0.2195, 0.3566, 0.7464]], "relaxed_in": "r²SCAN", "starting_structure": "a calculated one from the Alexandria database"}, "ground_state": {"method": "r²SCAN", "program": "dft", "energy_above_hull_meV_per_atom": 43, "magnetic_order": "none"}, "notes_on_the_results": {"notes": ["Every transition is moved up by 1.17 eV, which makes the least direct gap 3.35 eV, as in HSE06. The band gap in HSE06 is 3.00 eV, and without phonons nothing is absorbed between the two.", "The transition across r²SCAN's least direct gap, at the zone-boundary point k = (0.5, 0.5, −0.5), is forbidden or nearly so: its Kane energy 2|p|²/m is under 0.01 eV. The first transition at that point whose mean Kane energy is 1 eV or more lies 1.91 eV higher.", "The polarisations' onsets lie close together: their spread, from where one reaches 1 per μm to where all do, is 0.07 eV.", "Up to 10 eV, the mean ε₂, smoothed by 0.1 eV, has peaks of 7.6 at 5.2 eV and 6.8 at 5.8 eV.", "Sunlight (AM1.5G) offers 1.9 mA/cm² above the band gap of 3.00 eV, of which a film 500 nm thick on a mirror, with no reflection at its front, absorbs 0.5 by direct transitions. With only the radiative loss of a perfect absorber with that gap, a film's efficiency would be 1.2%. With so indirect a gap a real film also absorbs with a phonon's help, as silicon does, and could be far more efficient.", "Spin–orbit coupling, which is left out, widens the band gap by 0.06 eV, but hardly changes the least direct one.", "In hindsight, the test on AgO probably shows no error of HSE06's."]}, "run_times": {"this_property": ["HSE06 single point with band energies (12 atoms, 80 k-points, bands at 5 k-points): 22 s on 16 vCPUs (Intel Xeon).", "r²SCAN single point with independent-particle optics (12 atoms, 120 k-points, 60-point k-mesh for the optics, 84 bands, k·p interpolation between the k-points): 63 s on 4 vCPUs (Intel Xeon).", "r²SCAN single point with independent-particle optics (12 atoms, 120 k-points, 1 k-point for the optics, 17 empty bands): 26 s on 4 vCPUs (Intel Xeon).", "Together these used 12 vCPU-minutes."]}}